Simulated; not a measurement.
{"formula": "KEu2Cd2Sb3", "space_group": "Pnma", "property": "Mössbauer parameters", "of": {"nucleus": "151Eu"}, "method": {"name": "r²SCAN+rVV10", "program": "dft", "known_error": "In our tests its isomer shifts missed 26 measured ones by 1.3 mm/s on average, of a range of 14."}, "notes": ["The parameters are for atoms at rest. Velocities are for the γ ray of 21.54 keV. The coupling is eQVzz, for the ground level's tabulated quadrupole moment Q of +903 mb (Stone, IAEA, INDC(NDS)-0833, 2021). A site's number counts its element's sites in the structure's order.", "The isomer shift is against EuF₃, from the density at the nucleus by a straight line that is fitted to the measured shifts of 26 sites. It spreads the shifts of Eu(II) about half as widely again as they are measured. For Eu(III) it has held only in oxides and a fluoride. Beside Cl and Br, r²SCAN left that ion partly divalent, and its shift 4 mm/s too low. We haven't compared this nucleus's calculated couplings with measured ones.", "Spin–orbit coupling is left out, which can move the gradients at and beside Eu and Sb. In our tests it moved some heavy elements' by next to nothing, and Bi's in Bi₂Se₃ by over half.", "The gradients are those of the magnetic state, whose order, uneven filling of the orbitals or slight distortion can give a site a gradient or an asymmetry that the structure's symmetry forbids.", "In a metal, Eu that is really trivalent or of intermediate valence can come out too nearly divalent, with a shift that is several mm/s too low.", "The remaining notes are on the crystal's structure and ground state.", "r²SCAN can make the volume of a compound of divalent Eu 5% too small."], "caution": "The crystal's structure or ground state is in some doubt; see the notes after the results.", "structure": {"cell": {"a": 12.456, "b": 4.818, "c": 16.058}, "sites": [["K", "4c", 0.0905, 0.25, 0.0402], ["Eu", "4c", 0.1391, 0.25, 0.7761], ["Eu", "4c", 0.4005, 0.25, 0.9213], ["Cd", "4c", 0.1254, 0.25, 0.2767], ["Cd", "4c", 0.1984, 0.25, 0.5719], ["Sb", "4c", 0.2894, 0.25, 0.408], ["Sb", "4c", 0.3822, 0.25, 0.6867], ["Sb", "4c", 0.4192, 0.25, 0.1255]], "relaxed_in": "r²SCAN+rVV10", "starting_structure": "a calculated one from the Materials Project"}, "values": {"sites": {"Eu1": {"isomer_shift_mm_per_s": -11.4, "quadrupole_coupling_mm_per_s": -5.44, "Vzz_1e21_V_per_m2": -4.33, "asymmetry": 0.71, "Vzz_axis": "towards a neighbouring Sb"}, "Eu2": {"isomer_shift_mm_per_s": -11.2, "quadrupole_coupling_mm_per_s": 3.85, "Vzz_1e21_V_per_m2": 3.06, "asymmetry": 0.25, "Vzz_axis": "at 24° to its shortest bond (to Sb)"}}, "mean_isomer_shift_mm_per_s": -11.3}, "ground_state": {"method": "r²SCAN+rVV10", "program": "dft", "energy_above_hull_meV_per_atom": 0, "magnetic_order": "ferromagnetic", "kind_of_order_is_decided_in_this_method": false}, "notes_on_the_results": {"notes": ["No hyperfine field is given, since in our tests at Eu and Gd its contact part was 3 to 8 times the whole measured field.", "The remaining notes are on the crystal's structure and ground state.", "The magnetic order is undecided, since the lowest states are too close to rank with confidence.", "r²SCAN puts europium's filled 4f states too high, which often closes a gap, and then makes its magnetic order unreliable. In that functional the crystal's electrons nearly fill whole bands, so the real one may well be a semiconductor.", "Spin–orbit coupling takes the ground state's density of states at the Fermi level from 0.11 to 0.38 per eV per atom.", "r²SCAN+rVV10 can choose the wrong magnetic order in a metal."]}, "run_times": {"this_property": ["r²SCAN+rVV10 single point with electric field gradients, 2 runs (32 atoms, spin-polarised): 1.9 min (60 k-points) and 9.8 min (126 k-points) on 16 vCPUs."]}}